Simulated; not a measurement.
{"formula": "Pd5CuAu6", "space_group": "Immm", "property": "plasma frequency and Fermi velocity", "method": {"name": "r²SCAN", "program": "The DFT code and BoltzTraP2 26.3.1", "known_error": "In our tests on 28 metals, its plasma frequencies missed the measured ones by 13% in the median and were mostly too high, most of all in the magnets Fe and FeSn, at 1.7 and 2.6 times the measured."}, "notes": ["The sums over the Fermi surface are at 300 K, without spin–orbit coupling. The plasma frequency is Drude's, unscreened. All electrons are taken to have one mean free path λ, which isn't calculated. Correlations that make electrons heavier are left out."], "caution": "Some of these results are doubtful; see the notes after them.", "structure": {"cell": {"a": 4.05, "b": 7.763, "c": 12.154}, "sites": [["Pd", "2a", 0, 0, 0], ["Pd", "4i", 0, 0, 0.3353], ["Pd", "4j", 0.5, 0, 0.1664], ["Cu", "2d", 0.5, 0, 0.5], ["Au", "4h", 0, 0.2449, 0.5], ["Au", "8l", 0, 0.2526, 0.1653]], "relaxed_in": "r²SCAN", "starting_structure": "a calculated one from the Alexandria database"}, "values": {"plasma_frequency_eV": 5.64, "rms_fermi_velocity_1e5_m_per_s": 6.58, "resistivity_times_mean_free_path_1e-16_ohm_m2": 11.9, "lowest_plasma_frequency_eV": 5.39, "highest_plasma_frequency_eV": 5.94, "resistivity_times_mean_free_path_along_best_axis_1e-16_ohm_m2": 11.2, "resistivity_times_mean_free_path_along_worst_axis_1e-16_ohm_m2": 13.1}, "ground_state": {"method": "r²SCAN", "program": "dft", "energy_above_hull_meV_per_atom": 17, "magnetic_order": "none"}, "notes_on_the_results": {"notes": ["The plasma frequency is 5.94 eV along a, 5.57 along c and 5.39 along b, with a root mean square of 5.64. On their own k-mesh, these sums have 0.45 states per eV and atom at the Fermi level.", "The resistivity times λ is 11.2 × 10⁻¹⁶ Ω m² along a, 11.5 along c and 13.1 along b, with a harmonic mean of 11.9.", "A check of the slopes at some points suggests that the interpolation makes the plasma frequency about 5% too low."]}, "run_times": {"this_property": ["r²SCAN single point with band energies, 28 runs (12 atoms, 288 k-points): from 12 s (bands at 76 k-points) to 66 s (bands at 757 k-points) on 16 vCPUs (AMD EPYC), summing to 19 min.", "BoltzTraP2, band interpolation and Boltzmann transport, 4 runs (12 atoms, 9 bands): from 17 s (76 irreducible k-points) to 27 s (1,272 irreducible k-points) on 4 vCPUs (AMD EPYC), summing to 80 s.", "BoltzTraP2, band interpolation and Boltzmann transport, 2 runs (12 atoms, 9 bands): 53 s (3,449 irreducible k-points) and 6.1 min (9,837 irreducible k-points) on 32 vCPUs (AMD EPYC).", "Together these used 8.8 vCPU-hours."]}}